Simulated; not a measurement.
{"formula": "BiSc3S6", "space_group": "P2_1/m", "property": "electronic permittivity and Born charges", "method": {"name": "HSE06 perturbation theory, with the ions held, on the structure from r²SCAN", "program": "dft", "known_error": "In our tests of HSE06 on 19 crystals without moments, the electronic permittivity was typically 2% from the measured one, and at worst 35% too low."}, "notes": ["Those differ slightly, which adds to the error of any difference between the runs, and can by itself fail a check.", "The indices and the reflectance, at normal incidence, hold well below the gap and above the vibrations, and the polarisability is by Clausius and Mossotti's relation. A single permittivity is a mean over directions, and the single index and the reflectance follow from the mean electronic permittivity. The principal indices are listed lowest first, and the birefringence is their spread.", "Tensors have x along a and y in the plane of a and b, and a Born tensor is that of the atom at its site's listed position, with a row for each direction of the field. An element's sites are numbered in the structure's order.", "The structure's stability wasn't tested in HSE06.", "The values leave out spin–orbit coupling.", "The remaining notes are on the crystal's structure and ground state.", "Without spin–orbit coupling, the gap in r²SCAN of a compound of Pb, Bi or Po can be far wider than the real one, as it is in PbTe and Bi₂Te₃.", "With spin–orbit coupling a gap in r²SCAN is usually too narrow, so it needn't be nearer the real one than the gap without."], "structure": {"cell": {"a": 10.748, "b": 3.813, "c": 10.882, "beta": 109.63}, "sites": [["Bi", "2e", 0.0355, 0.25, 0.1917], ["Sc", "2e", 0.1607, 0.25, 0.5858], ["Sc", "2e", 0.4416, 0.25, 0.337], ["Sc", "2e", 0.6693, 0.25, 0.9953], ["S", "2e", 0.1223, 0.25, 0.97], ["S", "2e", 0.3911, 0.25, 0.5576], ["S", "2e", 0.4801, 0.25, 0.1144], ["S", "2e", 0.7215, 0.25, 0.7715], ["S", "2e", 0.7976, 0.25, 0.247], ["S", "2e", 0.9197, 0.25, 0.5837]], "relaxed_in": "r²SCAN", "starting_structure": "a calculated one from the Alexandria database"}, "values": {"electronic_permittivity": 8.43, "refractive_index": 2.9, "principal_refractive_indices": [2.807, 2.939, 2.964], "birefringence": 0.157, "reflectance_below_the_gap": 0.238, "electronic_polarisability_Å3_per_formula_unit": 35.7, "electronic_permittivity_tensor": [[8.16, 0, -0.42], [0, 8.64, 0], [-0.42, 0, 8.51]], "born_charges_e": [{"site": "Bi", "mean": 5.56, "tensor": [[5.04, 0, -1.0], [0, 5.95, 0], [-1.17, 0, 5.68]]}, {"site": "Sc1", "mean": 4.1, "tensor": [[3.87, 0, -0.72], [0, 4.45, 0], [-0.03, 0, 3.98]]}, {"site": "Sc2", "mean": 4.09, "tensor": [[3.12, 0, 0.52], [0, 4.43, 0], [0.29, 0, 4.71]]}, {"site": "Sc3", "mean": 3.83, "tensor": [[4.26, 0, 0.1], [0, 3.86, 0], [0.35, 0, 3.39]]}, {"site": "S1", "mean": -3.02, "tensor": [[-2.54, 0, 0.2], [0, -3.84, 0], [-0.2, 0, -2.68]]}, {"site": "S2", "mean": -2.84, "tensor": [[-3.54, 0, -0.01], [0, -2.35, 0], [0.01, 0, -2.62]]}, {"site": "S3", "mean": -2.51, "tensor": [[-2.78, 0, 0.52], [0, -2.52, 0], [0.31, 0, -2.24]]}, {"site": "S4", "mean": -3.15, "tensor": [[-3.16, 0, -0.68], [0, -3.74, 0], [-0.4, 0, -2.54]]}, {"site": "S5", "mean": -2.87, "tensor": [[-2.4, 0, 0.72], [0, -2.49, 0], [0.73, 0, -3.72]]}, {"site": "S6", "mean": -3.19, "tensor": [[-1.88, 0, 0.36], [0, -3.75, 0], [0.1, 0, -3.95]]}]}, "ground_state": {"method": "r²SCAN", "program": "dft", "energy_above_hull_meV_per_atom": 47, "magnetic_order": "none"}, "notes_on_the_results": {"notes": ["The field's first k-mesh was too coarse, so HSE06's response is from a finer one."]}, "run_times": {"this_property": ["HSE06 single point (20 atoms, 15 k-points): 17 s on 16 vCPUs (AMD EPYC).", "HSE06 DFPT permittivity and Born charges with their ground state (20 atoms, 15 k-points): 13 min on 32 vCPUs (AMD EPYC).", "r²SCAN DFPT permittivity and Born charges with their ground state (20 atoms, 15 k-points): 61 s on 16 vCPUs (AMD EPYC).", "r²SCAN DFPT permittivity and Born charges with their ground state (20 atoms, 40 k-points, further k-points of its own for the field's response): 67 s on 4 vCPUs (AMD EPYC 9R45).", "HSE06 DFPT permittivity and Born charges with their ground state (20 atoms, 48 k-points, further k-points of its own for the field's response): 3.5 min on 32 vCPUs (AMD EPYC).", "Together these used 9.1 vCPU-hours."]}}